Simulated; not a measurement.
{"formula": "ScB2", "space_group": "P6/mmm", "property": "dilute substitutional solute", "of": {"solute": "Si"}, "method": {"name": "r²SCAN supercell, relaxed in a fixed cell and corrected for its strain", "program": "dft", "known_error": "In pure non-magnetic metals, plain r²SCAN missed 22 measured heats of solution by 0.13 eV on average and up to 0.5, 32 changes of volume by 0.6 Å³ and up to 3.8, with transition metals' the worst, and 18 bindings with a vacancy by 0.07 eV and up to 0.2, and all three heats at saturation were 0.3 to 0.7 eV too high; no compound was checked."}, "notes": ["One atom of Si took the place of one of B or Sc in a supercell of 81 atoms that repeats every 9.4 Å, and the atoms were relaxed in the fixed cell. Each of two unlike sites was calculated.", "Only the kinds of vacancy beside the solute were calculated, and the host's commonest may be another."], "caution": "Some of these results are doubtful; see the notes after them.", "values": {"replaces": "B", "heat_of_solution_from_its_element_eV": -0.23, "chemical_potential_of_the_replaced_atom_for_that_heat_from_its_element_eV": -1.35, "heat_of_solution_at_saturation_eV": 0.64, "change_of_volume_Å3_per_solute_atom": 9.4, "strongest_binding_with_a_neighbouring_vacancy_eV": 0.45, "that_vacancy_is_of": "B"}, "structure": {"cell": {"a": 3.142, "c": 3.526}, "sites": [["Sc", "1a", 0, 0, 0], ["B", "2d", "1/3", "2/3", 0.5]], "relaxed_in": "r²SCAN", "starting_structure": "a measured one from the Crystallography Open Database"}, "ground_state": {"method": "r²SCAN", "program": "dft", "energy_above_hull_meV_per_atom": 0, "magnetic_order": "none"}, "notes_on_the_results": {"notes": ["Its heat of solution on B is −0.23 eV, counted from Si (space group Fd-3m), so dissolving it gives off heat. That is for the growth of the host that favours the solute most, with a chemical potential, counted from the element at 0 K, of −1.35 eV for B, in equilibrium with elemental Sc. The heat would be 1.89 eV on Sc, in the growth that favours each. So those differences needn't be site preferences. The Si prefers the site of B to that of Sc by 4.78 eV where the host is grown poorest in B, and the site of B to that of Sc by 0.79 eV where it is poorest in Sc. At saturation the heat on B is 0.64 eV, with chemical potentials, counted from the elements at 0 K, of 0.00 eV for Si and −0.48 eV for B, in equilibrium with elemental Si and solid ScSi from the Materials Project. The higher the heat at saturation, the less dissolves.", "With the Si on B, relaxing moves the nearest atoms: 3 B by 0.14 Å outwards. The Si stays on the site, and as nearest neighbours has 3 B at 1.96 Å. By the cell's stress and the host's bulk modulus, each atom of Si would swell the crystal by 9.4 Å³, or 93% of a mean atom's volume. For the fixed cell's strain, 0.04 eV has been taken off its energy there. For a large misfit, larger cells changed the heats by up to 0.2 eV in our three tests, and may change them by more. This state has no moments, and no run started with one on the solute.", "On Sc the Si would change the volume by −4.1 Å³, and has 12 B at 2.25 to 2.94 Å.", "Its binding energy with a vacancy of B at 1.81 Å is 0.45 eV, so they attract. There the Si, which is on B, moves 0.21 Å towards the empty site. That is counted from the solute and the vacancy in cells of their own, with every cell corrected for its strain.", "No site between the atoms was calculated. Each cell was relaxed again after the Si, or a lone vacancy's neighbour, had been pushed 0.3 Å off its place, so that no symmetry could hold it. That lowered the cell's energy by 0.11 eV for the lone Si on Sc, and the results above are for that form. A lower form may still have been missed. Zero-point motion and the entropy of vibrations are left out."]}, "run_times": {"this_property": ["Choice of a supercell: 3 s on 16 vCPUs (Intel Xeon).", "r²SCAN single point, 3 runs (3 atoms, 18×18×18 k-mesh): 8 s each on 4 vCPUs (AMD EPYC), summing to 24 s.", "r²SCAN single point, 10 runs: from 24 s (81 atoms, 3×3×3 k-mesh, spin-polarised) to 3.7 min (81 atoms, 6×6×6 k-mesh) on 16 vCPUs (AMD EPYC), summing to 12 min.", "r²SCAN relaxation in a fixed cell, 13 runs (3×3×3 k-mesh): from 17 s (81 atoms, 5 steps) to 78 s (81 atoms, 4 steps) on 16 vCPUs, summing to 8.5 min.", "Together these used 5.5 vCPU-hours.", "Its runs, timed or not, include those on the perfect crystal, but not any shared ones behind its elements' energies and its competing phases."]}}